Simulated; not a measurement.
{"property": "capture of carriers at a defect's level", "host": "hexagonal La₂O₃", "formula": "La2O3", "space_group": "P-3m1", "defect": "Sr on a site of La", "symbol": "Sr_La", "level": "(0/-1)", "series": ["Capture at the levels of Sr_La in hexagonal La₂O₃", "Capture at the (0/-1) level of Sr_La in hexagonal La₂O₃, alone and with a neighbouring defect", "Capture at the (0/-1) level of defects on a site of La in hexagonal La₂O₃", "Capture at the (0/-1) level of Sr on a cation's site, in several hosts"], "method": "Every value is calculated by DFT, and not measured, in our plane-wave PAW DFT code. Each is under its method's name: the screened hybrid HSE06; DD-r²SCAN, which is r²SCAN with a share of 1/ε∞ = 0.225 of unscreened exact exchange; the middle-range hybrid HISS; or plain r²SCAN, whose gap is too narrow. The cell has 120 sites, on r²SCAN's lattice, with one mean-value k-point and smooth cutoffs centred on 510 eV (HSE06 and HISS) and 540 eV (DD-r²SCAN and r²SCAN). Each charge's start came from a search of many sites, shapes and spins in r²SCAN and HSE06, on an earlier build. HSE06 relaxed those starts. To find two states that a downhill path joins, one charge's structure is then given the other charge and relaxed. Each method relaxed both states at those spins, and followed each along the line through the minima, with closed shells kept unpolarised. Lower electronic states were searched for at both minima's structures, and not at the other points. The points take a looser SCF tolerance than the default, which moved a test's energy by under 0.2 meV. Where the carrier leaves its orbital on the defect, the difference of the two curves is extended as a straight line. Levels have Kumagai and Oba's correction (Phys. Rev. B 89, 195205), and count from that method's own band edges. The ions beyond the cell are added, as a second vibration that a point charge displaces, to the relaxation energies, Huang–Rhys factors, light, barriers and cross-sections. Cross-sections follow Alkauskas, Yan and Van de Walle (Phys. Rev. B 90, 075202), on each method's anharmonic curves. All take HSE06's electron–phonon coupling with the bands within 26 meV of the edge, uncorrected for the cell's charge, and a point charge's Sommerfeld factor at HSE06's harmonic mean mass. That analysis is by our own code. There is no spin–orbit coupling, dispersion term, vibrational entropy or narrowing of the gap by vibrations.", "lab_check": {"result": "This kind missed most of the marks that were set before it was compared with measurements. Only its levels passed. The figures are HSE06's, mostly for Si, Ge and GaN, and no gate oxide or silicon nitride was checked.", "levels": "Passed in HSE06 and DD-r²SCAN, and missed in the other two. 55 of 57 were found, and missed by 0.13 eV on average (10% of the gap), and by up to 0.67. DD-r²SCAN's missed by 0.13, HISS's by 0.18 and r²SCAN's by 0.28. Differences within a host missed by 0.14 eV, which is 90% of their mean size, though those over 0.2 eV had the right sign in 93% of pairs. The only three in oxides (Ga₂O₃ and ZnO) were all about 0.4 eV too shallow (34 to 71% of their depth). HSE06's gaps of GaN and AlN are 8% too narrow, and the other hybrids' 5 to 16% too wide. Oxides' gaps may be further off.", "relaxation_energies": "Missed. 20 were too large by 0.17 eV on average (53% of the measured mean), as an offset and not a factor, and the other hybrids' were larger still. In GaN about 0.07 eV of that comes from how the measured ones are defined. Changes within a host were good to 28%, and those over 0.1 eV had the right sign in 96% of pairs. Ten phonon energies were 37% too low, largely as they leave out the ions beyond the cell.", "light": "Missed. All 16 energies were too low, by 0.45 eV on average (17%; DD-r²SCAN's missed by 12% and HISS's by 11%) and by up to 1.3 in ZnO, though changes over 0.2 eV within a host all had the right sign. Ten widths in GaN were within 11% on average, but their order was unreliable.", "cross_sections": "Missed badly. 30 of 44 got a value. The 16 that release under three times their relaxation energy were off by a median factor of 10, and by up to 10⁵. The other 14 were off by a median factor of about 6,000, and by up to 10¹⁰ or more, nearly all too low, as were all 7 at attractive centres.", "barriers": "Missed. The cross-sections' own had a value for only 11, which missed by 0.02 eV on average, or as much as their size. Of the 16 classical barriers on the curves, 8 were under 0.1 eV, and the rest were 0.12 to 2.3 eV. So a high barrier or a small cross-section here doesn't show that the real capture is slow."}, "known_error": "A random sample, of 69 levels of 25 defects, was repeated in HSE06 in a cell about twice as large, at one k-point. In gaps over 2 eV the levels moved by 0.3% of the gap on average, the relaxation energies by 1.5% of their mean and the barriers by 5% of theirs. In narrower gaps those were 1.3%, 7% and 27%, the last mostly in a few cases. Cross-sections typically moved under twofold, but at worst by over 10⁵ (in Ge). By the later, fuller set of those repeats, about one in nine distances between the minima, and one in seven Huang–Rhys factors, moved by 10% or more. Searching 26 crossings in all coordinates changed their barriers by about 20% of their mean, and lowered 5 by over 0.1 eV. In a small cell, VASP's HSE06 repeated 172 sums of the two relaxation energies to 0.3% of their mean in the wider gaps, and to 0.5% in the narrower. In one more it ended in another electronic state, and was 55% higher. A barrier that rests on an extended curve is rough. Searching 61 defects again, with three times the random moves, found a lower state at 7 of their 183 stable charges (4%).", "definitions": "Q is the mass-weighted distance along the straight line from the higher charge's minimum (x = 0) to the lower's (x = 1). A charge's relaxation energy is its energy at the other's structure above its own minimum. Its phonon energy is from the cell's curvature along Q about that minimum, and its Huang–Rhys factor counts the phonons in its relaxation. A barrier on the curves is the least classical energy at which the two states meet, with the carrier at its band's edge. Tunnelling or a crossing off the line can make a real activation energy far lower, and a repulsive centre's field adds to it. Marcus's is (released − λ)²/4λ, for the mean relaxation energy λ, where the two are within twofold. A capture is inverted if it releases more than the final charge's relaxation energy. Light's energies are vertical ones, between the level and that band's edge. They're given where they lie in the gap and both charges keep the carrier on the defect, and don't show that it glows. A width is at half height, for a Gaussian. It takes one vibration along the line for all those in the cell, and so is narrower than they would give wherever soft and stiff ones both take part. A cross-section is for direct capture by many phonons alone, into one final structure, and is the coefficient over √(3kT/m), with the density-of-states mass. It leaves out capture through excited or hydrogen-like states, other vibrations, Auger capture and light, so a real one can be far larger. The carrier is taken to be in its band, though many oxides trap holes by themselves. A host's atom between the sites, with an empty site beside it, has sometimes just swung aside by about 1 Å, with its bonds whole. A small v is a vacancy.", "notes_with_values_in_HSE06_unless_they_name_another_method": ["In this host HSE06 traps a hole with no defect, about 0.29 eV from its band's edge. So a defect binds one only by as much as its level is deeper than that.", "Some of these results are doubtful; see the notes after them."], "band_gap_eV": {"HSE06": 5.24, "DD-r²SCAN": 6.03, "HISS": 5.89, "r²SCAN": 4.23}, "level_above_valence_band_eV": {"HSE06": 0.48, "DD-r²SCAN": 1.0, "HISS": 1.03}, "distance_between_the_minima_u½Å": {"HSE06": 3.66, "DD-r²SCAN": 3.6, "HISS": 3.66}, "longest_move_of_an_atom_Å": {"HSE06": 0.14, "DD-r²SCAN": 0.12, "HISS": 0.12}, "part_of_each_relaxation_energy_from_ions_beyond_the_cell_eV": 0.31, "states": [{"charge": 0, "net_spin_μB": 1, "structure_in_HSE06": "One Sr lies on a 7-fold site of La, with 7 O at 2.38 to 2.86 Å.", "relaxation_is_a_rough_one_from_an_extended_curve_in": "HSE06 and DD-r²SCAN", "relaxation_energy_eV": {"HSE06": 0.97, "DD-r²SCAN": 1.03, "HISS": 1.1}, "phonon_energy_meV": {"HSE06": 20, "DD-r²SCAN": 22, "HISS": 22}, "Huang_Rhys_factor": {"HSE06": 37.0, "DD-r²SCAN": 38.0, "HISS": 40.0}}, {"charge": -1, "net_spin_μB": 0, "structure_in_HSE06": "One Sr lies on a 7-fold site of La, with 7 O at 2.43 to 2.86 Å.", "relaxation_energy_eV": {"HSE06": 1.07, "DD-r²SCAN": 1.11, "HISS": 1.16}, "phonon_energy_meV": {"HSE06": 22, "DD-r²SCAN": 23, "HISS": 23}, "Huang_Rhys_factor": {"HSE06": 39.0, "DD-r²SCAN": 39.0, "HISS": 41.0}}], "electron_capture": {"reaction": "Sr_La(0) + e⁻ → Sr_La(-1)", "centre": "neutral", "energy_released_eV": {"HSE06": 4.76, "DD-r²SCAN": 5.03, "HISS": 4.86}, "barrier_on_the_curves_eV": {"HSE06": "over 2.5", "DD-r²SCAN": "over 2.5", "HISS": "over 2.5"}, "Marcus's_barrier_eV": {"HSE06": "over 2.5", "DD-r²SCAN": "over 2.5", "HISS": "over 2.5"}, "emitted_light_eV": {"HSE06": 3.69, "DD-r²SCAN": 3.92, "HISS": 3.7}, "its_width_at_0_K_eV": {"HSE06": 0.45, "DD-r²SCAN": 0.46, "HISS": 0.47}, "doubts_on_the_cross_section": "In HSE06 the capture releases over three times its relaxation energy, where one vibration gives far too little, and other routes usually take over.", "direct_multiphonon_cross_section_at_300_K_cm²": {"HSE06": "under 1e-24", "DD-r²SCAN": "under 1e-24", "HISS": "under 1e-24"}, "in_HSE06": {"coupling_eV_per_u½Å": 0.004, "coupling_taken_at": "Sr_La(0)", "Sommerfeld_factor_at_300_K": 1.0}}, "hole_capture": {"reaction": "Sr_La(-1) + h⁺ → Sr_La(0)", "centre": "attractive", "energy_released_eV": {"HSE06": 0.48, "DD-r²SCAN": 1.0, "HISS": 1.03}, "barrier_rests_on_an_extended_curve_in": "HSE06 and DD-r²SCAN", "barrier_on_the_curves_eV": {"HSE06": 0.07, "DD-r²SCAN": 0.0, "HISS": 0.0}, "Marcus's_barrier_eV": {"HSE06": 0.07, "DD-r²SCAN": 0.0, "HISS": 0.0}, "absorbed_light_that_frees_the_carrier_eV": {"HSE06": 1.55, "DD-r²SCAN": 2.12, "HISS": 2.19}, "doubts_on_the_cross_section": "An attractive centre often captures much faster through its hydrogen-like states.", "direct_multiphonon_cross_section_at_300_K_cm²": {"HSE06": 1e-15, "DD-r²SCAN": 1.4e-14, "HISS": 1.4e-14}, "its_range_among_the_hybrids_in_decades": 1.1, "in_HSE06": {"coupling_eV_per_u½Å": 0.0057, "coupling_taken_at": "Sr_La(0)", "Sommerfeld_factor_at_300_K": 8.5, "coefficient_at_300_K_cm³_per_s": 7.9e-09, "cross_section_cm²": {"150 K": 7.7e-16, "450 K": 1.1e-15}, "its_activation_energy_near_300_K_eV": 0.01}}, "agreement_between_methods": {"the_level_lies": {"in the gap's lower half": "HSE06, DD-r²SCAN and HISS"}, "the_lower_barrier_on_the_curves_is": {"the hole's": "HSE06, DD-r²SCAN and HISS"}, "the_electron's_capture_is": {"inverted": "HSE06, DD-r²SCAN and HISS"}, "the_hole's_capture_is": {"not inverted": "HSE06, DD-r²SCAN and HISS"}, "range_of_λ_among_the_hybrids_as_percent_of_its_mean": 10}, "atoms_in_HSE06": {"orbital_that_takes_the_carrier": "By Löwdin's projections at x = 0.5 and one k-point, which can make like atoms differ, it has 71% on O5 (mostly p), and 6% on the half of the atoms that is furthest from the defect.", "bonds_and_near_distances_that_change_most_Å_from_0_to_-1": ["O5–La4 2.802 → 2.580", "O5–La3 2.824 → 2.717", "O6–La1 2.652 → 2.747", "O5–La2 2.823 → 2.736", "La4–O9 2.298 → 2.386", "La1–O5 2.832 → 2.749"], "columns": "atom | place at x = 0, in Å from the defect's middle | move to x = 1, in Å | moments at x = 0 and 1, in μB | Bader charges likewise", "nearest_atoms": ["Sr1 | 0.00 0.00 0.00 | -0.06 -0.06 0.02 | 0.01 0.00 | 1.58 1.58", "O1 | 1.99 1.13 -0.66 | -0.02 -0.01 0.00 | 0.00 0.00 | -1.41 -1.41", "O2 | -0.12 -2.36 -0.59 | 0.06 -0.04 -0.06 | 0.03 0.00 | -1.40 -1.41", "O3 | -2.08 1.09 -0.63 | 0.01 0.03 -0.02 | 0.01 0.00 | -1.41 -1.41", "O4 | -0.04 -0.04 -2.53 | -0.01 -0.02 -0.02 | 0.00 0.00 | -1.41 -1.41", "O5 | -2.04 -1.19 1.54 | -0.08 -0.06 0.06 | 0.82 0.00 | -0.90 -1.48", "O6 | -0.08 2.33 1.61 | 0.03 0.01 -0.02 | 0.00 0.00 | -1.48 -1.48", "O7 | 1.99 -1.27 1.62 | 0.01 0.02 -0.02 | 0.00 0.00 | -1.48 -1.48", "La1 | -1.99 1.20 3.06 | -0.03 -0.11 -0.02 | 0.01 0.00 | 2.13 2.13", "La2 | 0.03 -2.35 3.06 | -0.09 0.03 -0.03 | 0.00 0.00 | 2.13 2.13", "La3 | -2.03 -3.55 -0.02 | 0.01 0.09 0.03 | 0.01 0.00 | 2.12 2.13", "O8 | -3.92 -0.10 3.62 | -0.08 0.05 0.10 | 0.04 0.00 | -1.39 -1.40", "La4 | -4.06 -2.40 3.07 | 0.09 0.08 -0.02 | 0.01 0.00 | 2.13 2.13", "O9 | -5.97 -3.49 3.72 | 0.03 0.02 -0.01 | 0.01 0.00 | -1.39 -1.40"]}, "curves_in_HSE06": {"columns": "x | Q in u½Å | the cell's energy in eV above its own minimum, of Sr_La(0) | of Sr_La(-1). Brackets mark a point that the curve leaves out, as one charge's electrons are changing their state there or before it, and a dash one that wasn't obtained.", "points": ["-1.93 | -7.07 | 2.601 | 6.194", "-1.42 | -5.20 | 1.401 | 4.278", "-0.93 | -3.42 | 0.603 | 2.769", "-0.46 | -1.69 | 0.146 | 1.603", "0.00 | 0.00 | 0.000 | 0.763", "0.25 | 0.92 | 0.042 | 0.433", "0.50 | 1.83 | 0.162 | 0.195", "0.75 | 2.75 | (0.334) | 0.049", "1.00 | 3.66 | (0.383) | 0.000", "1.42 | 5.22 | (0.513) | 0.145", "1.86 | 6.81 | (0.945) | 0.609", "2.29 | 8.39 | – | 1.411", "2.73 | 10.01 | – | 2.615"]}, "host_crystal": {"primitive_cell_Å": ["3.9352 0.0000 0.0000", "-1.9676 3.4080 0.0000", "0.0000 0.0000 6.1270"], "supercell_matrix": [[2, 4, 0], [2, -2, 0], [-1, -2, -2]], "nearest_image_Å": 13.6, "means_over_directions_in_r²SCAN": {"optical_permittivity": 4.45, "static_permittivity": 26.2, "mean_longitudinal_optical_phonon_meV": 64}, "masses_of_one_band_and_valley_in_HSE06": {"electron": {"density_of_states": 1.0, "harmonic_mean": 1.0}, "hole": {"density_of_states": 2.3, "harmonic_mean": 1.9}}}, "notes_on_the_results": {"notes_with_values_in_HSE06_unless_they_name_another_method": ["The search for starts, in HSE06 or r²SCAN, met a state well under its own lowest Sr_La(0), at this charge or another, in which the host had rearranged further or another defect had formed. That state wasn't taken as a start.", "In r²SCAN a carrier spread over the cell on relaxing, so there are no values.", "With no defect, this host traps two holes in HSE06 as an O–O bond, and this level is little deeper than that, if at all. "]}, "run_times": ["HSE06 relaxation and search for lower electronic states in our DFT code, 3 runs (120 atoms): 21 to 38 s each on one H100.", "HSE06 in our DFT code: both charges' relaxations, the points of both curves, and the searches for lower electronic states (120 atoms): 204 s on one H100.", "HSE06 relaxation of the perfect supercell, and band edges in the primitive cell, in our DFT code (120 atoms): 19 s on one H200.", "HSE06 electron–phonon couplings with the band edges in our DFT code (120 atoms): 161 s on one H100.", "DD-r²SCAN in our DFT code: both charges' relaxations, the points of both curves, and the searches for lower electronic states (120 atoms): 247 s on one H100.", "DD-r²SCAN relaxation of the perfect supercell, and band edges in the primitive cell, in our DFT code (120 atoms): 19 s on one H200.", "HISS in our DFT code: both charges' relaxations, the points of both curves, and the searches for lower electronic states (120 atoms): 398 s on one H100.", "HISS relaxation of the perfect supercell, and band edges in the primitive cell, in our DFT code (120 atoms): 31 s on one H200.", "r²SCAN in our DFT code: both charges' relaxations, the points of both curves, and the searches for lower electronic states (120 atoms): 1,008 s on 32 vCPUs (AMD EPYC 9755).", "r²SCAN relaxation of the perfect supercell, and band edges in the primitive cell, in our DFT code (120 atoms): 18 s on 32 vCPUs (AMD EPYC)."]}